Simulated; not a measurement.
{"formula": "Ca2BiAs", "space_group": "P4/mmm", "property": "electric field gradients and quadrupole couplings", "method": {"name": "r²SCAN+rVV10", "program": "dft", "known_error": "In our tests on 74 crystals, 83 quadrupole couplings of various elements lay typically 10% from the measured ones, and within 25% four times in five, though small ones can be far off."}, "notes": ["The gradients are for atoms at rest. Vzz is the tensor's principal value of largest size. A coupling is the size of eQVzz/h, for the isotope's tabulated quadrupole moment Q (Stone, IAEA, INDC(NDS)-0833, 2021, and for Bi arXiv:2503.19488). The gradients are calculated with harder PAW data than usual, which can change the gradients at elements other than Bi by about a tenth.", "Spin–orbit coupling is left out, which can move the gradients at and beside Bi. In our tests it moved some heavy elements' by next to nothing, and Bi's in Bi₂Se₃ by over half."], "caution": "Some of these results are doubtful; see the notes after them.", "structure": {"cell": {"a": 3.57, "c": 8.362}, "sites": [["Ca", "2g", 0, 0, 0.2896], ["Bi", "1c", 0.5, 0.5, 0], ["As", "1d", 0.5, 0.5, 0.5]], "relaxed_in": "r²SCAN+rVV10", "starting_structure": "a calculated one from the Alexandria database"}, "values": {"sites": {"Ca": {"Vzz_1e21_V_per_m2": -0.38, "asymmetry": 0.0, "isotope": "43Ca", "quadrupole_coupling_size_MHz": 0.37, "highest_NQR_line_MHz": 0.079}, "Bi": {"Vzz_1e21_V_per_m2": -73.8, "asymmetry": 0.0, "Vzz_axis": "along c", "isotope": "209Bi", "quadrupole_coupling_size_MHz": 753, "highest_NQR_line_MHz": 125}, "As": {"Vzz_1e21_V_per_m2": -8.92, "asymmetry": 0.0, "isotope": "75As", "quadrupole_coupling_size_MHz": 67.1, "highest_NQR_line_MHz": 33.5}}}, "ground_state": {"method": "r²SCAN+rVV10", "program": "dft", "energy_above_hull_meV_per_atom": 123, "magnetic_order": "none"}, "notes_on_the_results": {"notes": ["By Löwdin's projections, Bi's p orbital along the axis of Vzz holds 1.44 electrons, and the two across it 1.12 each on average. These counts move charge from anions to cations, so they compare only between sites with like neighbours, and to about 0.03 electron. In our tests such counts followed large changes of a gradient, but not always those of about 10%.", "At Ca and As, a coarser mesh of k-points may change the gradient by up to a quarter, or by 0.04 × 10²¹ V/m² where it is small."]}, "run_times": {"this_property": ["r²SCAN+rVV10 single point with electric field gradients, 2 runs (4 atoms, 800 eV cutoff): 12 s (3,584 k-points) and 35 s (9,216 k-points) on 16 vCPUs (AMD EPYC).", "r²SCAN+rVV10 single point (4 atoms, 1,960 k-points): 17 s on 4 vCPUs (AMD EPYC).", "Together these used 14 vCPU-minutes."]}}